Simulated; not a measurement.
{"formula": "Na2SrTa2O7", "space_group": "I4/mmm", "property": "refractive index and optical absorption", "method": {"name": "r²SCAN by independent particles, moved to HSE06's gap, without excitons, local fields, phonons or spin–orbit coupling", "program": "dft", "known_error": "In our tests on 54 crystals with direct gaps over 1.2 eV, it missed the refractive index measured below the gap by 3% on average, while Abbe numbers were about a quarter too high, and absorption near the edge was often only half the measured."}, "notes": ["The onsets share the error of HSE06's gap. In our tests on 25 oxides of early transition metals to which it gave 2 to 4 eV, HSE06 missed the measured gap, mostly an edge of absorption, by 0.4 eV on average, and was usually too wide.", "The remaining notes are on the crystal's structure and ground state.", "The gap in r²SCAN is typically 20 to 30% too narrow, by our tests."], "caution": "Some of these results are doubtful; see the notes after them.", "structure": {"cell": {"a": 3.95, "c": 20.48}, "sites": [["Na", "4e", 0, 0, 0.1966], ["Sr", "2a", 0, 0, 0], ["Ta", "4e", 0, 0, 0.3963], ["O", "2b", 0, 0, 0.5], ["O", "4e", 0, 0, 0.3063], ["O", "8g", 0, 0.5, 0.0939]], "relaxed_in": "r²SCAN", "starting_structure": "a calculated one, made by putting other elements into a structure from the Materials Project or the Crystallography Open Database and relaxing it with the learned potential PET-OMat"}, "values": {"refractive_index_at_long_wavelengths": 1.93, "electronic_permittivity": 3.73, "refractive_index_at_589_nm": 1.97, "refractive_index_at_589_nm_by_polarisation": {"across c": 1.95, "along c": 2.0}, "birefringence_at_long_wavelengths": 0.048, "birefringence_at_589_nm": 0.048, "abbe_number": 32, "onset_of_direct_absorption_at_1_per_μm_eV": 4.87, "onset_above_band_gap_eV": 1.26, "onset_of_direct_absorption_at_10_per_μm_eV": 5.52, "direct_absorption_at_589_nm_per_μm": 0, "efficiency_of_an_ideal_solar_cell_0.5_μm_thick_by_direct_absorption_percent": 0.0}, "ground_state": {"method": "r²SCAN", "program": "dft", "energy_above_hull_meV_per_atom": 16, "magnetic_order": "none"}, "notes_on_the_results": {"notes": ["Every transition is moved up by 1.05 eV, which makes the least direct gap 4.08 eV, as in HSE06. The band gap in HSE06 is 3.61 eV, and without phonons nothing is absorbed between the two.", "The transition across r²SCAN's least direct gap, at Γ, is forbidden or nearly so: its Kane energy 2|p|²/m is under 0.01 eV. The first transition at that point whose mean Kane energy is 1 eV or more lies 0.78 eV higher.", "Direct absorption that is under 1 per μm, but can still matter in a thick piece, begins at the least direct gap of 4.08 eV.", "Some polarisation reaches 1 per μm at 4.86 eV, and at 5.79 eV all of them do, a spread of 0.93 eV. By axis, it is first reached at 4.86 eV across c and 5.79 eV along c.", "Up to 11 eV, the mean ε₂, smoothed by 0.1 eV, has peaks of 6.3 at 7.1 eV and 5.9 at 7.9 eV.", "Spin–orbit coupling, which is left out, narrows the least direct gap by 0.07 eV, and may move the onsets by as much."]}, "run_times": {"this_property": ["HSE06 single point with band energies (12 atoms, 64 k-points, bands at 3 k-points): 12 s on 16 vCPUs (Intel Xeon).", "r²SCAN single point with independent-particle optics (12 atoms, 100 k-points, 50-point k-mesh for the optics, 99 bands, k·p interpolation between the k-points): 27 s on 4 vCPUs (AMD EPYC).", "r²SCAN single point with independent-particle optics (12 atoms, 100 k-points, 1 k-point for the optics, 35 empty bands): 6 s on 4 vCPUs (AMD EPYC).", "Together these used 5.4 vCPU-minutes."]}}